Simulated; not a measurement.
{"formula": "KAgMnBr5", "space_group": "C2/c", "property": "relaxed structure and formation energy", "method": {"name": "r²SCAN+U+rVV10 (U = 1.7 eV on Mn)", "program": "dft", "known_error": "On oxides and halides with a U in our tests, it missed measured formation enthalpies by 0.03 eV per atom and volumes by 2% on average. Its competing phases and elements may have used any of our builds. Put on one zero, their energies agreed within 0.13 meV per atom in nine of ten, but about one magnetic run in fifty ended in another state."}, "notes": ["A learned potential took the relaxation's first steps, and DFT finished it. No distortion of lower symmetry was looked for, except any that an order of spins or orbitals brings, so the crystal may be unstable against one.", "The hull is built from a list of measured and predicted phases of these elements, in the same method. Most of those were relaxed by a learned potential and then loosely by DFT, which in a few left the potential's cell as it was.", "The energies of the metals with a U, and of O₂, F₂ and Cl₂, each have a shift that is fitted to measured formation enthalpies.", "A label such as Br1 counts that element's sites, in the structure's order.", "The formation energy is relative to bcc K, fcc Ag, Mn's fitted energy and solid Br₂.", "Our list of phases has no other structure of this formula, so none was compared.", "r²SCAN+U+rVV10 can choose the wrong magnetic order, or give one to a crystal that really has none."], "caution": "Some of these results are doubtful; see the notes after them.", "structure": {"cell": {"a": 8.834, "b": 12.707, "c": 9.49, "beta": 111.28}, "sites": [["K", "4e", 0, 0.339, 0.25], ["Ag", "4a", 0, 0, 0], ["Mn", "4e", 0, 0.6715, 0.25], ["Br", "4e", 0, 0.0774, 0.25], ["Br", "8f", 0.1124, 0.2153, 0.6006], ["Br", "8f", 0.184, 0.4479, 0.951]], "relaxed_in": "r²SCAN+U+rVV10 (U = 1.7 eV on Mn)", "before_relaxation": {"source": "a calculated one from the Alexandria database", "space_group": "C2/c", "cell": {"a": 8.936, "b": 13.383, "c": 9.686, "beta": 111.91}, "sites": [["K", "4e", 0, 0.3286, 0.25], ["Ag", "4a", 0, 0, 0], ["Mn", "4e", 0, 0.6617, 0.25], ["Br", "4e", 0, 0.0762, 0.25], ["Br", "8f", 0.0887, 0.2259, 0.6002], ["Br", "8f", 0.1694, 0.4531, 0.9368]]}}, "values": {"formation_energy_eV_per_atom": -1.036, "energy_above_hull_meV_per_atom": 70, "band_gap_eV": 0.0, "states_at_fermi_level_per_eV_per_atom": 0.11, "unenhanced_sommerfeld_coefficient_mJ_per_K2_per_mol_of_atoms": 0.26, "density_g_per_cm3": 4.02, "volume_Å3_per_atom": 31.02, "magnetic_order": "antiferromagnetic", "kind_of_order_is_decided_in_this_method": true, "net_moment_μB_per_formula_unit": 0.0, "dimensions_of_bonding": 3, "is_polar": false, "nearest_neighbours_Å": {"Mn–Br": 2.47, "Ag–Br": 2.57, "K–Br": 3.27}, "neighbours": {"K": "9 Br (7 at 3.27 to 3.48 and 2 at 3.99 Å)", "Ag": "6 Br (2 at 2.57, 2 at 2.74 and 2 at 2.95 Å) [AgBr₆ octahedron, uneven bonds, angles 80 to 100°]", "Mn": "4 Br (2 at 2.47 and 2 at 2.52 Å) [MnBr₄ tetrahedron, angles 102 to 120°]", "Br1": "2 Ag at 2.57 Å (135° apart) and 1 K at 3.33 Å", "Br2": "1 Mn at 2.47 Å, 1 Ag at 2.95 Å and 2 K at 3.27 and 3.48 Å", "Br3": "1 Mn at 2.52 Å, 1 Ag at 2.74 Å (Mn–Br–Ag 128°) and 2 K at 3.37 and 3.99 Å"}, "lowest_mixture_of_other_formulas": [{"formula": "KAgBr3", "space_group": "Pnma", "share_of_atoms": 0.625, "formation_energy_eV_per_atom": -1.013, "structure_is_from": "Alexandria"}, {"formula": "MnBr2", "space_group": "P-3m1", "share_of_atoms": 0.375, "formation_energy_eV_per_atom": -1.259, "structure_is_from": "the Materials Project"}], "energy_above_that_mixture_meV_per_atom": 70}, "notes_on_the_results": {"notes": ["The states at the Fermi level are averaged over about 0.1 eV. Its bands overlap so little that this average may be what gives it most of them, so they and the Sommerfeld coefficient are only rough.", "Through its 6 Br, Ag shares corners with 2 Ag (Ag–Br–Ag 135°) and 4 Mn. Through its 4 Br, Mn shares corners with 4 Ag. That count leaves out K.", "Occupations of the d shells' natural orbitals, out of 1 for each spin, with U = 1.7 eV on Mn: Mn, majority 1.00 × 3, 0.99, 0.97 and minority 0.10, 0.08, 0.07, 0.04, 0.03.", "The electrons with a U may settle in several states, and this is the lowest that a search found in this cell.", "Any gap is under 0.05 eV, as the valence and conduction bands touch or nearly do. They are at most 0.03 eV apart.", "The crystal comes out as a metal with its U, which suits insulators: a U favours moments, and an order of charges or orbitals that would open a gap can be missed."]}, "run_times": {"relaxation_and_ground_state": ["The learned potential PET-OMat, first guess at the structure, which DFT may not use (16 atoms): 8 s on 4 vCPUs (Intel Xeon).", "r²SCAN+U+rVV10 single point, 19 runs (spin-polarised): from 11 s (16 atoms, 3×3×3 k-mesh) to 2.0 min (32 atoms, 96 k-points) on 16 vCPUs (Intel Xeon), summing to 12 min.", "r²SCAN+U+rVV10 search for the lowest filling of the orbitals (16 atoms, 9 k-points, spin-polarised, light settings): 2.3 min on 4 vCPUs (Intel Xeon).", "r²SCAN+U+rVV10 search for the lowest filling of the orbitals (32 atoms, 4 k-points, spin-polarised, light settings): 26 s on 16 vCPUs (Intel Xeon).", "r²SCAN+U+rVV10 relaxation (16 atoms, 84 k-points, spin-polarised, 6 steps): 77 s on 16 vCPUs (Intel Xeon).", "r²SCAN+U+rVV10 single point with band energies, 2 runs (32 atoms, 96 k-points, spin-polarised): 3.2 min (bands at 52 k-points) and 4.9 min (bands at 151 k-points) on 16 vCPUs (Intel Xeon).", "Together these used 5.9 vCPU-hours."]}}